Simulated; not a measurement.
{"subject": "A step of wet etching: the Si–N bond of Si(OH)₃–NH₂, attacked in water by OH⁻, with 1 further water molecule", "context": "The cluster is a free molecule that stands for one site of silicon nitride, with no lattice to hold it. The etchant is met in TMAH, KOH and ammonia baths. Clusters and etchants are crossed systematically, so this needn't be a workable etch, and one step's rate isn't a film's etch rate.", "cluster_smiles": "O[Si:1](O)(O)[NH2:2]", "etchant_smiles": "[OH-:3]", "numbered_atoms": "1 is the centre, 2 leaves it, and 3 or an atom like it attacks. Protons on N, O, S and halogens are free to move, so the names are of the starting forms.", "total_charge": -1, "method": {"search": "A learned potential (OrbMol-v2), with a correction for the solvent that we fitted to DFT, searched at random for the complexes, intermediates and saddles, with protons passing directly or by way of the other molecules. It kept only paths on which the named etchant breaks the named bond, though a water may bind the centre too, and which leave the cluster's other bonds whole. So an attack by another of the molecules, on another bond or on a capping group may be faster. Most of that search ran on a quicker network that we taught to copy the potential, which then refined the lowest. All structures are closed shells, so no path by way of radicals, or of the solid's own electrons and holes, was searched.", "structures_and_vibrations": "B3LYP-D4 in PySCF, in a C-PCM continuum of water with SMD's radii (but at least 2 Å for metals), then converged the lowest candidates, followed each saddle downhill to both its ends by relaxations in short steps, and gave the vibrations, by differences of its forces. Its basis is def2-SVP on H to F, and def2-TZVP on heavier atoms without the main groups' f functions, with diffuse functions on N, chalcogens and halogens. Every structure, vibration and energy here is from DFT or beyond. ", "energies": "Final energies are single points by PySCF, in the def2-TZVPD basis with density fitting, in SMD's continuum of water at 25 °C, with SMD18's radii for Br and I and at least 2 Å for each metal. Elements past Kr have def2's scalar-relativistic core potentials, and there is no other relativity, no spin–orbit coupling and no counterpoise correction. The second continuum is C-PCM, with 1.2 times the van der Waals radii (1.32 Å for H, and at least 2.4 Å for metals) and no surface tensions. The values in a vacuum are on the same structures. There most ions with two or more negative charges don't bind their last electrons, which only the basis holds in. CCSD(T) is a composite estimate of its basis limit in a vacuum, with ωB97M-V's solvation energy added: Hartree–Fock in quadruple zeta, MP2's correlation extrapolated from triple and quadruple zeta (both by PySCF), and Psi4's DLPNO-CCSD(T) less its local MP2 in triple zeta, with its normal cut-offs, but for a tight one on pairs and looser ones on triples. The bases are jun-cc-pV(n+d)Z for H, B to F and Al to Cl, cc-pwCVnZ for the d block, and aug-cc-pwCVnZ less its highest diffuse shell for the heavier p block, with core potentials from Cu on. The d block's outer cores and the heavier p block's d shells are correlated, and other cores are frozen. On 14 small reactions of ours, the local approximation was 0.014 eV (0.6% of their mean size) from canonical CCSD(T) on average, and at most 0.04 eV (3%), and bound every complex a little too weakly. ωB97M-V was repeated in def2-QZVPPD, as a check of the basis. Psi4 repeated ωB97M-V as a second code, with PCMSolver's IEF-PCM on the same spheres, in the median of five tilings. It began from PySCF's orbitals in a small basis, and took from PySCF SMD's surface tensions and any core potentials' integrals.", "charges_and_bond_orders": "Charges, Wiberg's bond orders (both in intrinsic atomic orbitals) and frontier levels are ωB97M-V's in SMD. Atoms are numbered by their lines in that point's own structure, and angles are in degrees.", "free_energies": "A free energy adds to each method's energy the zero-point and thermal terms of a rigid rotor and harmonic oscillator, with Grimme's free-rotor entropy for soft modes, at 1 mol/L. Each state is the lowest arrangement that was found for it, with no symmetry number or entropy of conformers, so values are for one bond. Changes of conformer and of hydrogen bonds, the moves of protons away from an intermediate's centre or within the reactants' and products' complexes, and a metal's uptake of water are all taken to be fast.", "barriers_and_rates": "The barrier is the largest rise in free energy along the path, from the separate reactants, their complex, or any intermediate that is reached before that rise's top. B3LYP-D4, with estimated thermal terms, judges which minima off the path are so reached. But where such a minimum seemed deep enough to raise the barrier, and its way in lay within about 30 kJ/mol of that top, ωB97M-V at 25 °C settles it for all methods. Every method's barrier is along the path that is lowest by ωB97M-V, which needn't be its own lowest. Rates are Eyring's, with no tunnelling or recrossing. The continuum is that of pure water at 25 °C at every temperature, which is a rough stand-in for a hot or concentrated bath, and its own entropy is counted in the energy. Bringing molecules together costs a gas's entropy here, so a barrier from the separate reactants probably grows too fast with temperature, by roughly 15 kJ/mol in 100 K, and these rates give no reliable activation energy."}, "known_errors": "These calculations missed their check against measurements, in every method. On 31 measured rates of molecules in water, ωB97M-V's barriers are 13 kJ/mol (17%) off on average, which is over a hundredfold in rate. It orders 49 of 53 clearly different pairs of molecules' rates rightly, but its differences are about as far off as the measured ones are large. Against 19 etch rates of Si, Ge and their compounds, each taken as one site's barrier, it's 27 kJ/mol (30%) off, and orders only 16 of 21 clear pairs rightly, so it doesn't predict selectivities. Its 22 activation energies are 30 kJ/mol (51%) too low on average. No molecule tested an oxidation, fluoride's attack on Si, or any bond of Si or Ge but Si–O, and nothing tested HfO₂, ZrO₂, a low-k film or any III–V compound but AlN. For Si–N bonds, ωB97M-V's barriers are 38 kJ/mol (40%) too low on average against six etch rates of silicon nitride, and they wrongly make it faster than silica in dilute HF. The continuum alone hydrates a small ion too weakly, so with few waters the separate reactants lie too high, by tens of kJ/mol where there are none, and the levels above them are too low. The barrier can still be much higher, with so little water to carry a proton or hydrate the group that leaves. Water's own path also runs in such a bath, so a barrier above water's doesn't mean that this etchant slows the step. In our own tests, three new searches in place of the one, with an earlier and less thorough way of following them up, moved 102 barriers by 4 kJ/mol (6%) on average, 13 of them by over 10, and by at most 26. Converging and vibrating the structures again in a triple-zeta basis on every atom moved 21 smaller cases' barriers by 1.2 kJ/mol (1.4%) on average, and by at most 4. The forces leave out the grid's response. Adding it, on a finer grid, moved 34 structures' free energies by 0.3 kJ/mol on average (0.4% of a typical barrier), and by at most 3.", "separate_reactants": {"about": "The zero of every level is the cluster alone at 1 mol/L, and the etchant together with its waters at 1 mol/L, each in the continuum.", "cluster": {"centre": "Si2", "centre's_charge": 1.91, "centre's_neighbours": [{"atoms": "Si2–N1", "group": "NH₂, which leaves", "length_ang": 1.694, "bond_order": 0.83, "charge": -1.07, "hydrogen_bonds_accepted": 0}, {"atoms": "Si2–O3", "group": "OH", "length_ang": 1.649, "bond_order": 0.73, "charge": -0.92, "hydrogen_bonds_accepted": 0, "angle_from_the_leaving_atom": 118}, {"atoms": "Si2–O4", "group": "OH", "length_ang": 1.646, "bond_order": 0.74, "charge": -0.92, "hydrogen_bonds_accepted": 0, "angle_from_the_leaving_atom": 104}, {"atoms": "Si2–O5", "group": "OH", "length_ang": 1.644, "bond_order": 0.73, "charge": -0.92, "hydrogen_bonds_accepted": 0, "angle_from_the_leaving_atom": 111}], "highest_filled_eV": -10.012, "lowest_empty_eV": 0.642}, "etchant_with_its_waters": {"molecules": "OH⁻ + H₂O", "highest_filled_eV": -9.357}}, "mechanism": "associative: the centre takes a new group, and the bond breaks afterwards", "lowest_path_found": [{"point": "the reactants' complex", "molecules": "SiH₄NO₃⁻ + 2 H₂O", "free_energy_at_25_C_kJ_per_mol": {"ωB97M-V": -18.6, "PBE0-D3(BJ)": -21.9, "r²SCAN-D4": -23.4, "LC-ωPBE-D3(BJ)": -15.3, "CCSD(T)": -20.7, "ωB97M-V in C-PCM": -26.9}, "energy_without_thermal_terms_by_ωB97M-V_kJ_per_mol": -76.8, "centre": "Si2", "centre's_charge": 1.84, "centre's_neighbours": [{"atoms": "Si2–N5", "group": "NH₂, which leaves", "length_ang": 1.74, "bond_order": 0.71, "charge": -1.04, "hydrogen_bonds_accepted": 1}, {"atoms": "Si2–O1", "group": "OH", "length_ang": 1.672, "bond_order": 0.69, "charge": -0.94, "hydrogen_bonds_accepted": 0, "angle_from_the_leaving_atom": 107}, {"atoms": "Si2–O3", "group": "OH", "length_ang": 1.675, "bond_order": 0.67, "charge": -0.94, "hydrogen_bonds_accepted": 0, "angle_from_the_leaving_atom": 105}, {"atoms": "Si2–O4", "group": "O", "length_ang": 1.581, "bond_order": 1.02, "charge": -1.16, "hydrogen_bonds_accepted": 1, "angle_from_the_leaving_atom": 112}]}, {"point": "saddle 1", "what": "Between the two ends of its descents, Si2–O7 forms and H10 moves from O7 to O4.", "unstable_mode_per_cm": "195i", "that_mode_mostly_changes": ["Si2–O7"], "free_energy_at_25_C_kJ_per_mol": {"ωB97M-V": 28.1, "PBE0-D3(BJ)": 30.8, "r²SCAN-D4": 24.5, "LC-ωPBE-D3(BJ)": 34.5, "CCSD(T)": 29.9, "ωB97M-V in C-PCM": 12.3}, "energy_without_thermal_terms_by_ωB97M-V_kJ_per_mol": -29.6, "centre": "Si2", "centre's_charge": 1.85, "centre's_neighbours": [{"atoms": "Si2–N5", "group": "NH₂, which leaves", "length_ang": 1.714, "bond_order": 0.8, "charge": -1.06, "hydrogen_bonds_accepted": 0}, {"atoms": "Si2–O1", "group": "OH", "length_ang": 1.689, "bond_order": 0.66, "charge": -0.95, "hydrogen_bonds_accepted": 0, "angle_from_the_leaving_atom": 97}, {"atoms": "Si2–O3", "group": "OH", "length_ang": 1.661, "bond_order": 0.72, "charge": -0.94, "hydrogen_bonds_accepted": 0, "angle_from_the_leaving_atom": 120}, {"atoms": "Si2–O4", "group": "OH", "length_ang": 1.669, "bond_order": 0.7, "charge": -0.95, "hydrogen_bonds_accepted": 0, "angle_from_the_leaving_atom": 119}, {"atoms": "Si2–O7", "group": "OH", "length_ang": 2.399, "bond_order": 0.21, "charge": -0.98, "hydrogen_bonds_accepted": 1, "angle_from_the_leaving_atom": 83}]}, {"point": "intermediate 1", "what": "an adduct", "molecules": "SiH₆NO₄⁻ + H₂O", "free_energy_at_25_C_kJ_per_mol": {"ωB97M-V": -4.1, "PBE0-D3(BJ)": -0.3, "r²SCAN-D4": -4.2, "LC-ωPBE-D3(BJ)": -0.4, "CCSD(T)": -6.7, "ωB97M-V in C-PCM": -12.3}, "energy_without_thermal_terms_by_ωB97M-V_kJ_per_mol": -67.0, "centre": "Si2", "centre's_charge": 1.83, "centre's_neighbours": [{"atoms": "Si2–N5", "group": "NH₂, which leaves", "length_ang": 1.768, "bond_order": 0.69, "charge": -1.02, "hydrogen_bonds_accepted": 1}, {"atoms": "Si2–O1", "group": "OH", "length_ang": 1.78, "bond_order": 0.55, "charge": -0.98, "hydrogen_bonds_accepted": 0, "angle_from_the_leaving_atom": 92}, {"atoms": "Si2–O3", "group": "OH", "length_ang": 1.707, "bond_order": 0.65, "charge": -0.94, "hydrogen_bonds_accepted": 0, "angle_from_the_leaving_atom": 117}, {"atoms": "Si2–O4", "group": "OH", "length_ang": 1.706, "bond_order": 0.66, "charge": -0.94, "hydrogen_bonds_accepted": 0, "angle_from_the_leaving_atom": 121}, {"atoms": "Si2–O6", "group": "OH", "length_ang": 1.78, "bond_order": 0.55, "charge": -0.98, "hydrogen_bonds_accepted": 0, "angle_from_the_leaving_atom": 92}]}, {"point": "saddle 2", "what": "Between the two ends of its descents, H14 moves from O7 to N5.", "unstable_mode_per_cm": "1021i", "that_mode_mostly_changes": ["N5–H14", "O7–H14"], "free_energy_at_25_C_kJ_per_mol": {"ωB97M-V": 11.0, "PBE0-D3(BJ)": 7.5, "r²SCAN-D4": 0.0, "LC-ωPBE-D3(BJ)": 11.8, "CCSD(T)": 10.9, "ωB97M-V in C-PCM": 0.8}, "energy_without_thermal_terms_by_ωB97M-V_kJ_per_mol": -46.1, "centre": "Si2", "centre's_charge": 1.83, "centre's_neighbours": [{"atoms": "Si2–N5", "group": "NH₂, which leaves", "length_ang": 1.899, "bond_order": 0.53, "charge": -0.91, "hydrogen_bonds_accepted": 1}, {"atoms": "Si2–O1", "group": "OH", "length_ang": 1.699, "bond_order": 0.66, "charge": -0.94, "hydrogen_bonds_accepted": 0, "angle_from_the_leaving_atom": 88}, {"atoms": "Si2–O3", "group": "OH", "length_ang": 1.691, "bond_order": 0.69, "charge": -0.96, "hydrogen_bonds_accepted": 0, "angle_from_the_leaving_atom": 92}, {"atoms": "Si2–O4", "group": "OH", "length_ang": 1.704, "bond_order": 0.66, "charge": -0.94, "hydrogen_bonds_accepted": 0, "angle_from_the_leaving_atom": 89}, {"atoms": "Si2–O6", "group": "OH", "length_ang": 1.779, "bond_order": 0.57, "charge": -0.97, "hydrogen_bonds_accepted": 0, "angle_from_the_leaving_atom": 177}], "other_changing_bonds": [{"atoms": "N5–H14", "length_ang": 1.318, "bond_order": 0.42}, {"atoms": "O7–H14", "length_ang": 1.198, "bond_order": 0.45}]}, {"point": "intermediate 2", "what": "an adduct", "molecules": "SiH₇NO₄ + OH⁻", "free_energy_at_25_C_kJ_per_mol": {"ωB97M-V": -6.0, "PBE0-D3(BJ)": -4.6, "r²SCAN-D4": -12.5, "LC-ωPBE-D3(BJ)": -3.5, "CCSD(T)": -5.1, "ωB97M-V in C-PCM": -9.2}, "energy_without_thermal_terms_by_ωB97M-V_kJ_per_mol": -76.6, "centre": "Si2", "centre's_charge": 1.85, "centre's_neighbours": [{"atoms": "Si2–N5", "group": "NH₃, which leaves", "length_ang": 2.024, "bond_order": 0.37, "charge": -0.77, "hydrogen_bonds_accepted": 0}, {"atoms": "Si2–O1", "group": "OH", "length_ang": 1.691, "bond_order": 0.67, "charge": -0.94, "hydrogen_bonds_accepted": 0, "angle_from_the_leaving_atom": 84}, {"atoms": "Si2–O3", "group": "OH", "length_ang": 1.665, "bond_order": 0.74, "charge": -0.99, "hydrogen_bonds_accepted": 0, "angle_from_the_leaving_atom": 85}, {"atoms": "Si2–O4", "group": "OH", "length_ang": 1.691, "bond_order": 0.67, "charge": -0.94, "hydrogen_bonds_accepted": 0, "angle_from_the_leaving_atom": 84}, {"atoms": "Si2–O7", "group": "OH", "length_ang": 1.727, "bond_order": 0.64, "charge": -1.0, "hydrogen_bonds_accepted": 0, "angle_from_the_leaving_atom": 178}]}, {"point": "saddle 3", "what": "Between the two ends of its descents, H8 moves from O1 to O6.", "unstable_mode_per_cm": "871i", "that_mode_mostly_changes": ["O6–H8", "O1–H8"], "free_energy_at_25_C_kJ_per_mol": {"ωB97M-V": -9.4, "PBE0-D3(BJ)": -9.8, "r²SCAN-D4": -19.7, "LC-ωPBE-D3(BJ)": -7.8, "CCSD(T)": -6.9, "ωB97M-V in C-PCM": -12.7}, "energy_without_thermal_terms_by_ωB97M-V_kJ_per_mol": -69.8, "note": "By ωB97M-V, with the thermal terms, it lies under a neighbouring minimum, and so is no barrier from that side.", "centre": "Si2", "centre's_charge": 1.83, "centre's_neighbours": [{"atoms": "Si2–N5", "group": "NH₃, which leaves", "length_ang": 2.046, "bond_order": 0.36, "charge": -0.76, "hydrogen_bonds_accepted": 0}, {"atoms": "Si2–O1", "group": "OH", "length_ang": 1.633, "bond_order": 0.83, "charge": -1.08, "hydrogen_bonds_accepted": 0, "angle_from_the_leaving_atom": 88}, {"atoms": "Si2–O3", "group": "OH", "length_ang": 1.697, "bond_order": 0.66, "charge": -0.95, "hydrogen_bonds_accepted": 0, "angle_from_the_leaving_atom": 83}, {"atoms": "Si2–O4", "group": "OH", "length_ang": 1.697, "bond_order": 0.66, "charge": -0.95, "hydrogen_bonds_accepted": 0, "angle_from_the_leaving_atom": 83}, {"atoms": "Si2–O7", "group": "OH", "length_ang": 1.753, "bond_order": 0.6, "charge": -0.99, "hydrogen_bonds_accepted": 0, "angle_from_the_leaving_atom": 174}], "other_changing_bonds": [{"atoms": "O1–H8", "length_ang": 1.195, "bond_order": 0.44}, {"atoms": "O6–H8", "length_ang": 1.234, "bond_order": 0.41}]}, {"point": "intermediate 3", "what": "an adduct", "molecules": "SiH₆NO₄⁻ + H₂O", "free_energy_at_25_C_kJ_per_mol": {"ωB97M-V": -10.8, "PBE0-D3(BJ)": -7.2, "r²SCAN-D4": -14.4, "LC-ωPBE-D3(BJ)": -6.5, "CCSD(T)": -10.5, "ωB97M-V in C-PCM": -11.8}, "energy_without_thermal_terms_by_ωB97M-V_kJ_per_mol": -73.4, "centre": "Si2", "centre's_charge": 1.81, "centre's_neighbours": [{"atoms": "Si2–N5", "group": "NH₃, which leaves", "length_ang": 2.096, "bond_order": 0.33, "charge": -0.77, "hydrogen_bonds_accepted": 0}, {"atoms": "Si2–O1", "group": "OH", "length_ang": 1.704, "bond_order": 0.64, "charge": -0.95, "hydrogen_bonds_accepted": 0, "angle_from_the_leaving_atom": 82}, {"atoms": "Si2–O3", "group": "O", "length_ang": 1.605, "bond_order": 0.95, "charge": -1.17, "hydrogen_bonds_accepted": 1, "angle_from_the_leaving_atom": 90}, {"atoms": "Si2–O4", "group": "OH", "length_ang": 1.771, "bond_order": 0.57, "charge": -0.98, "hydrogen_bonds_accepted": 0, "angle_from_the_leaving_atom": 170}, {"atoms": "Si2–O6", "group": "OH", "length_ang": 1.703, "bond_order": 0.64, "charge": -0.95, "hydrogen_bonds_accepted": 0, "angle_from_the_leaving_atom": 82}]}, {"point": "saddle 4", "what": "Between the two ends of its descents, Si2–N5 breaks.", "unstable_mode_per_cm": "168i", "that_mode_mostly_changes": ["Si2–N5"], "free_energy_at_25_C_kJ_per_mol": {"ωB97M-V": -11.1, "PBE0-D3(BJ)": -4.9, "r²SCAN-D4": -12.8, "LC-ωPBE-D3(BJ)": -2.8, "CCSD(T)": -10.2, "ωB97M-V in C-PCM": -15.0}, "energy_without_thermal_terms_by_ωB97M-V_kJ_per_mol": -68.1, "note": "By ωB97M-V, with the thermal terms, it lies under a neighbouring minimum, and so is no barrier from that side.", "centre": "Si2", "centre's_charge": 1.83, "centre's_neighbours": [{"atoms": "Si2–N5", "group": "NH₃, which leaves", "length_ang": 2.43, "bond_order": 0.19, "charge": -0.8, "hydrogen_bonds_accepted": 0}, {"atoms": "Si2–O1", "group": "OH", "length_ang": 1.731, "bond_order": 0.61, "charge": -0.97, "hydrogen_bonds_accepted": 0, "angle_from_the_leaving_atom": 170}, {"atoms": "Si2–O3", "group": "OH", "length_ang": 1.687, "bond_order": 0.66, "charge": -0.94, "hydrogen_bonds_accepted": 0, "angle_from_the_leaving_atom": 78}, {"atoms": "Si2–O4", "group": "O", "length_ang": 1.59, "bond_order": 0.99, "charge": -1.16, "hydrogen_bonds_accepted": 1, "angle_from_the_leaving_atom": 86}, {"atoms": "Si2–O6", "group": "OH", "length_ang": 1.689, "bond_order": 0.66, "charge": -0.94, "hydrogen_bonds_accepted": 0, "angle_from_the_leaving_atom": 78}]}, {"point": "the products' complex", "molecules": "SiH₃O₄⁻ + NH₃ + H₂O", "free_energy_at_25_C_kJ_per_mol": {"ωB97M-V": -64.4, "PBE0-D3(BJ)": -65.7, "r²SCAN-D4": -70.8, "LC-ωPBE-D3(BJ)": -59.2, "CCSD(T)": -66.5, "ωB97M-V in C-PCM": -73.4}, "energy_without_thermal_terms_by_ωB97M-V_kJ_per_mol": -118.9, "centre": "Si2", "centre's_charge": 1.86, "centre's_neighbours": [{"atoms": "Si2–N5", "group": "NH₃, which leaves", "length_ang": 3.659, "bond_order": 0, "charge": -0.84, "hydrogen_bonds_accepted": 1}, {"atoms": "Si2–O1", "group": "OH", "length_ang": 1.679, "bond_order": 0.67, "charge": -0.95, "hydrogen_bonds_accepted": 0}, {"atoms": "Si2–O3", "group": "O", "length_ang": 1.579, "bond_order": 1.02, "charge": -1.17, "hydrogen_bonds_accepted": 1}, {"atoms": "Si2–O4", "group": "OH", "length_ang": 1.65, "bond_order": 0.72, "charge": -0.99, "hydrogen_bonds_accepted": 0}, {"atoms": "Si2–O6", "group": "OH", "length_ang": 1.671, "bond_order": 0.68, "charge": -0.94, "hydrogen_bonds_accepted": 0}]}], "barrier": {"at_25_C_kJ_per_mol": {"ωB97M-V": 46.7, "PBE0-D3(BJ)": 52.8, "r²SCAN-D4": 47.9, "LC-ωPBE-D3(BJ)": 49.8, "CCSD(T)": 50.6, "ωB97M-V in C-PCM": 39.2}, "range_over_the_methods_kJ_per_mol": 13.6, "that_range_as_percent_of_ωB97M-V's_barrier": 29, "by_ωB97M-V_it_runs": "from the reactants' complex to saddle 1", "its_parts_by_ωB97M-V_kJ_per_mol": {"energy_in_a_vacuum": 26.1, "the_continuum": 21.1, "zero_point_energy": -4.2, "thermal_enthalpy": -2.4, "minus_T_times_entropy": 6.0}, "the_same_rise_by_the_structures'_B3LYP-D4_kJ_per_mol": 60.5, "the_same_rise_in_repeats_kJ_per_mol": {"ωB97M-V/def2-QZVPPD": 47.4, "ωB97M-V by Psi4": 46.6}}, "rates": [{"celsius": 25, "barrier_by_ωB97M-V_kJ_per_mol": 46.7, "log10_of_the_rate_per_second_with_1_mol_per_L_of_etchant": {"ωB97M-V": 4.6, "PBE0-D3(BJ)": 3.5, "r²SCAN-D4": 4.4, "LC-ωPBE-D3(BJ)": 4.1, "CCSD(T)": 3.9, "ωB97M-V in C-PCM": 5.9}, "log10_of_the_dilute_rate_constant_from_the_separate_reactants_by_ωB97M-V_L_per_mol_s": 7.9}, {"celsius": 80, "barrier_by_ωB97M-V_kJ_per_mol": 47.5, "log10_of_the_rate_per_second_with_1_mol_per_L_of_etchant": {"ωB97M-V": 5.8, "PBE0-D3(BJ)": 4.9, "r²SCAN-D4": 5.7, "LC-ωPBE-D3(BJ)": 5.4, "CCSD(T)": 5.3, "ωB97M-V in C-PCM": 6.9}}], "net_reaction": {"about": "That bond's reaction with the neutral reagent, between separate molecules in the continuum with no explicit water, each at 1 mol/L but for water, which is pure. Against eight measured equilibria, ωB97M-V's net reactions are 28 kJ/mol (109%) too favourable for the four in which HF replaces a borate's OH, and 6 (47%) off on average for the rest.", "smiles": "N[Si](O)(O)O + O >> N + O[Si](O)(O)O", "free_energy_at_25_C_kJ_per_mol": {"ωB97M-V": -44.4, "PBE0-D3(BJ)": -42.2, "r²SCAN-D4": -47.3, "LC-ωPBE-D3(BJ)": -41.1, "CCSD(T)": -44.9, "ωB97M-V in C-PCM": -50.0}, "energy_without_thermal_terms_by_ωB97M-V_kJ_per_mol": -36.4}, "other_saddles_or_held_points": {"about": "These are the structures' own B3LYP-D4 energies, with no thermal terms, above the reactants' complex. None is on the paths above.", "list": [{"between": ["the reactants' complex", "intermediate 3"], "is_a_saddle": true, "energy_kJ_per_mol": 70.3, "changing_bonds_ang": ["Si–O 2.49"]}]}, "starts_in_the_search": 10933, "series": ["Si–NH₂, with NH₂ or OH on the centre, in which what changes is the number of OH groups on the centre", "Si(OH)₃ bound to N, in which what changes is the group that leaves", "M(OH)₃–NH₂, in which what changes is the element M", "Si(OH)₃–NH₂ with each etchant"], "structures_ang": {"the separate cluster": ["N -0.417 1.092 0.897", "Si 0.075 -0.104 -0.197", "O 1.586 -0.743 -0.027", "O -1.065 -1.280 -0.042", "O 0.206 0.508 -1.717", "H -0.840 0.843 1.788", "H 0.068 1.985 0.951", "H 1.810 -1.150 0.822", "H -0.874 -2.156 -0.409", "H -0.549 1.004 -2.066"], "the reactants' complex": ["O -0.038 -2.573 1.247", "Si 0.008 -1.022 0.626", "O -0.931 -0.170 1.721", "O 1.466 -0.448 0.420", "N -0.913 -1.033 -0.851", "O 1.682 2.008 -0.399", "O -0.844 1.722 -1.626", "H 0.539 -2.746 2.005", "H -0.975 0.786 1.578", "H 1.615 1.053 -0.048", "H -0.474 -1.501 -1.645", "H -1.878 -1.359 -0.783", "H 1.656 2.571 0.388", "H -0.942 0.762 -1.398", "H 0.028 1.951 -1.234"], "saddle 1": ["O -2.652 0.139 -0.351", "Si -1.010 0.181 0.044", "O -0.351 -0.148 -1.445", "O -0.872 1.783 0.491", "N -1.044 -1.032 1.256", "O 2.433 -0.543 -1.293", "O 1.278 0.402 0.728", "H -2.935 0.783 -1.014", "H 0.621 -0.270 -1.495", "H 0.060 1.885 0.771", "H -1.829 -1.680 1.256", "H -0.191 -1.482 1.568", "H 2.073 -0.153 -0.395", "H 2.957 0.166 -1.693", "H 1.463 -0.030 1.573"], "intermediate 1": ["O -0.413 -1.896 0.034", "Si 0.206 -0.352 0.670", "O -1.390 0.109 1.062", "O 1.187 -1.239 1.748", "N 0.805 0.127 -0.923", "O 0.771 1.161 1.418", "O -1.344 1.376 -2.203", "H -1.155 -1.778 -0.573", "H -1.414 0.988 1.464", "H 1.105 -2.192 1.599", "H 1.043 -0.622 -1.572", "H 1.520 0.852 -0.960", "H 1.731 1.187 1.528", "H -2.070 1.354 -1.563", "H -0.583 0.925 -1.729"], "saddle 2": ["O -0.380 0.682 -1.755", "Si -0.691 0.233 -0.146", "O -0.450 -1.354 0.387", "O -1.198 1.388 1.001", "N 1.107 0.699 0.249", "O -2.366 -0.153 -0.604", "O 2.345 -1.441 0.660", "H -1.139 0.499 -2.327", "H 0.487 -1.570 0.584", "H -2.163 1.436 1.048", "H 1.175 1.216 1.128", "H 1.515 1.308 -0.463", "H -2.785 -0.780 0.000", "H 1.844 -0.382 0.412", "H 2.697 -1.781 -0.176"], "intermediate 2": ["O 1.451 -1.290 -0.411", "Si 0.045 -0.381 -0.167", "O 0.050 0.917 0.875", "O -1.413 -1.130 -0.584", "N -0.118 -1.508 1.506", "O 0.284 3.010 -0.629", "O 0.188 0.523 -1.632", "H 1.910 -1.006 -1.214", "H 0.117 1.808 0.374", "H -1.734 -0.810 -1.439", "H 0.674 -1.358 2.137", "H -0.964 -1.276 2.033", "H -0.543 3.507 -0.708", "H 0.209 1.503 -1.445", "H -0.156 -2.510 1.304"], "saddle 3": ["O -0.335 -0.973 -0.688", "Si 0.164 0.229 0.298", "O -0.949 1.262 1.057", "O 1.716 0.214 0.987", "N -0.277 -1.000 1.873", "O -0.167 -0.380 -3.036", "O 0.594 1.399 -0.934", "H -0.286 -0.715 -1.854", "H -1.050 2.082 0.553", "H 2.328 0.747 0.460", "H -1.264 -1.266 1.864", "H 0.264 -1.866 1.823", "H -1.057 -0.193 -3.365", "H 0.404 1.037 -1.823", "H -0.087 -0.577 2.785"], "intermediate 3": ["O 0.812 -0.768 -1.472", "Si 0.310 0.537 -0.499", "O -1.163 0.580 0.137", "O 0.069 1.616 -1.883", "N 0.932 -0.744 1.038", "O 1.587 1.489 0.101", "O -2.236 -1.326 1.457", "H 0.707 -0.548 -2.409", "H -1.799 -0.562 0.916", "H -0.873 1.801 -1.998", "H 0.801 -0.300 1.949", "H 0.376 -1.602 1.046", "H 1.663 2.310 -0.405", "H -3.102 -1.461 1.048", "H 1.915 -1.019 0.974"], "saddle 4": ["O -0.233 -1.454 -2.140", "Si -0.292 -0.372 -0.790", "O -1.930 -0.002 -0.948", "O 0.237 -1.241 0.432", "N -0.576 1.417 0.830", "O 0.693 0.841 -1.431", "O 1.601 -0.322 2.411", "H 0.312 -2.232 -1.955", "H -2.354 -0.575 -1.605", "H 1.061 -0.678 1.615", "H -1.195 1.111 1.583", "H -0.976 2.271 0.438", "H 1.066 0.569 -2.282", "H 2.270 -1.000 2.582", "H 0.315 1.667 1.261"], "the products' complex": ["O 2.223 0.042 -0.374", "Si 1.189 -0.062 0.945", "O 0.363 1.260 1.196", "O 0.332 -1.439 0.644", "N -1.532 -1.032 -1.300", "O 2.122 -0.406 2.289", "O -1.421 2.047 -0.540", "H 2.703 0.879 -0.452", "H -1.676 -0.018 -1.236", "H -0.362 -1.353 -0.086", "H -2.443 -1.478 -1.171", "H -1.237 -1.237 -2.258", "H 2.691 -1.186 2.225", "H -2.216 2.246 -0.025", "H -0.737 1.737 0.144"]}, "run_times": ["search by a learned potential (OrbMol-v2) plus a model of solvation (15 atoms): 1,350 s on 16 vCPUs (AMD EPYC).", "convergence of saddles, with the descents to their ends, by B3LYP-D4 in C-PCM water, in PySCF, 5 runs (15 atoms): 297 to 488 s each on 4 vCPUs (AMD EPYC, Intel Xeon).", "relaxation of the lowest candidates by B3LYP-D4 in C-PCM water, in PySCF, 11 runs (3 to 15 atoms): 17 to 354 s each on 4 vCPUs (AMD EPYC, Intel Xeon).", "vibrations by B3LYP-D4 in C-PCM water, in PySCF, 9 runs (15 atoms): 118 to 153 s each on 16 vCPUs (AMD EPYC, Intel Xeon).", "def2-TZVPD single points in PySCF, in four functionals in SMD water, and in ωB97M-V also in C-PCM and a vacuum, 15 runs (3 to 15 atoms): 14 to 269 s each on 4 vCPUs (AMD EPYC, Intel Xeon).", "search by a learned potential (OrbMol-v2) plus a model of solvation, 5 runs (3 to 10 atoms): 10 to 237 s each on 4 vCPUs (AMD EPYC).", "vibrations by B3LYP-D4 in C-PCM water, in PySCF, 5 runs (3 to 10 atoms): 7 to 106 s each on 4 vCPUs (AMD EPYC).", "ωB97M-V/def2-QZVPPD single point in SMD water, in PySCF, 11 runs (5 to 15 atoms): 13 to 392 s each on 4 vCPUs (AMD EPYC, Intel Xeon)."]}